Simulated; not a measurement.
{"formula": "NH4MnCl3", "space_group": "P2_1/c", "property": "magnetic ordering temperature, exchange couplings and magnons", "method": {"name": "r²SCAN linear response, with a classical Monte Carlo", "program": "The DFT code and UppASD 6.0.2"}, "notes": ["These values belong to the calculated collinear order, which may well not be the real one, and another order would have others.", "The spins are turned slightly, with all the electrons free to relax, and the energy is mapped on E = −Σ J e·e over pairs of unit vectors, so a positive J favours parallel spins.", "The response leaves out the U with which the crystal was relaxed.", "The model leaves out anisotropy, which can hold a collinear order against a small gain.", "The Curie–Weiss temperature is much rougher than an ordering temperature, and can have the wrong sign where couplings compete.", "A coupling's neighbours are the number of such pairs that an atom of its first site has, on average.", "With the same couplings, quantum spins S would have mean-field and Curie–Weiss temperatures (S + 1)/S times as large as these classical ones.", "An element's sites are numbered as they come in the structure.", "The remaining notes are on the crystal's structure and ground state.", "In our tests on five chlorides and bromides, the gap in r²SCAN with a U was up to 1.5 eV too narrow.", "r²SCAN+U+rVV10 can choose the wrong magnetic order, or give one to a crystal that really has none."], "caution": "Some of these results are doubtful; see the notes after them.", "structure": {"cell": {"a": 7.011, "b": 6.209, "c": 14.034, "beta": 119.97}, "sites": [["N", "4e", 0.3331, 0.1934, 0.333], ["H", "4e", 0.1907, 0.2455, 0.2649], ["H", "4e", 0.3403, 0.2475, 0.4041], ["H", "4e", 0.3317, 0.4717, 0.8336], ["H", "4e", 0.4695, 0.2434, 0.3294], ["Mn", "2a", 0, 0, 0], ["Mn", "2c", 0, 0, 0.5], ["Cl", "4e", 0.1292, 0.7479, 0.9012], ["Cl", "4e", 0.1976, 0.749, 0.6633], ["Cl", "4e", 0.3268, 0.2519, 0.5644]], "relaxed_in": "r²SCAN+U+rVV10 (U = 1.7 eV on Mn)", "starting_structure": "a calculated one from the Alexandria database"}, "values": {"curie_temperature_K": null, "mean_field_temperature_K": 140, "curie_weiss_temperature_K": -147, "model_keeps_the_order": false, "magnon_bandwidth_meV": null, "mean_spins_with_what_they_induce_μB": {"Mn1": 4.98, "Mn2": 4.98}, "chief_couplings": [{"pair": "Mn1–Mn2", "distance_Å": 3.1, "neighbours": 2, "spins": "opposed", "J_meV": -18.0}, {"pair": "Mn1–Mn2", "distance_Å": 7.02, "neighbours": 4, "spins": "opposed", "J_meV": -0.2}, {"pair": "Mn2–Mn2", "distance_Å": 7.01, "neighbours": 2, "spins": "parallel", "J_meV": -0.21}]}, "ground_state": {"method": "r²SCAN+U+rVV10", "program": "dft", "energy_above_hull_meV_per_atom": 0, "magnetic_order": "ferrimagnetic", "kind_of_order_is_decided_in_this_method": null}, "notes_on_the_results": {"notes": ["In this calculation it is an insulator.", "All of one atom's couplings add up to: Mn1 +36.2, Mn2 +36.1 meV. In such a sum each counts as positive where it favours this order. The model fades them out between 7 and 14 Å, and each sum is of the faded ones, though the chief couplings are given whole. In the model, parallel spins lie 37 meV per spin above this order, with the structure held.", "Cooled in UppASD, the model ends in a spiral or canted state, 0.04 meV per spin below this order. That gain is 0.2% of the cooled state's energy. In that state the Mn1–Mn2 pairs at 7.02 Å that are opposed in this order have a mean cosine of −0.50, and the Mn1–Mn2 pairs at 7.67 Å that are opposed in this order have a mean cosine of +0.50.", "In a classical Monte Carlo (UppASD) the cooled state orders at 14 K, against 140 K in mean field. Since that state isn't the collinear order that was calculated, only the mean-field figure, which is nearly the same for both, is given as a value. Its couplings of over a twentieth of the strongest join the spins only into chains. The Monte Carlo's figure then rests on what little holds the order together, and on the shape of the sample that was simulated, so it isn't given as a value. Whether and where the real crystal orders would also depend on quantum fluctuations and on the anisotropy, which is left out.", "The response is on a k-mesh of 32 points, with a smearing of 0.05 eV.", "For Cr, Mn, Fe and Ni, r²SCAN's couplings are usually too strong (judging by Alaei et al., arXiv:2504.15764). Classical spins order too low, which partly hides that in the temperature.", "The remaining notes are on the crystal's structure and ground state.", "Whether the kind of order is decided isn't given, since it didn't pass our checks.", "Its opposed Mn moments are equal, as in an antiferromagnet, and it counts as ferrimagnetic only because no symmetry relates their sites."]}, "run_times": {"this_property": ["r²SCAN single point (36 atoms, 36 k-points, spin-polarised, light settings): 5 s on 16 vCPUs (AMD EPYC).", "r²SCAN single point with exchange couplings (36 atoms, 32 k-points, spin-polarised): 6.5 min on 16 vCPUs (Intel Xeon).", "UppASD, classical Heisenberg Monte Carlo temperature scan with the model's ground state (4 spins and 160 couplings per cell, supercells of some thousands of spins): 3.7 min on 2 vCPUs (AMD EPYC).", "Together these used 1.9 vCPU-hours."]}}